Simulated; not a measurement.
{"formula": "C4H10CuN2O4", "space_group": "C2/m", "property": "orbital make-up of the electronic states", "method": {"name": "r²SCAN+rVV10, with Löwdin's projections of the states", "program": "our DFT code", "known_error": "In our tests on 61 crystals, our DFT code and VASP agreed within 0.05 eV on a centre and 1 point on a share nine times in ten, but another choice of orbitals often changes a share by 10 to 60% of itself, and typically moves a centre by 0.1 eV, or by 0.3 for an early metal's d and 0.7 for a metal's p."}, "notes": ["Our DFT code projects the states on free atoms' orbitals, made orthogonal by Löwdin's method, and our own script averages over energy, so counts and shares are approximate.", "A shell's centre is the mean energy of the middle 80% of its filled states, over all its element's atoms, and its marks are the means around their 10% and 90% points. Its count includes its share of the bonds, so a formally empty shell has one too.", "What a shell has below the lowest energy that is counted, as in the 2s bands of N, O and F, is left out, so its count can be short.", "Energies are from the valence-band top, and states are counted down to −12 eV. A shell may have gaps between its marks, so its centre is a mean and needn't be a level. Weight in a distant band can pull a mark far out, and the centre too.", "The shares of the highest filled and the lowest empty state are means over any states that are degenerate with them. Those within 0.3 eV can differ, since a flatter band nearby can outweigh that state.", "The rest of the states lies in shells that aren't named, such as most elements' outer s, or in no orbital, as between the atoms. Most metals' empty p shells aren't projected on, so their neighbours' counts and shares take in part of that weight.", "The remaining notes are on the crystal's structure and ground state.", "r²SCAN binds monovalent Cu in oxides too weakly against divalent Cu and the metal, by about 0.1 eV for each Cu atom in our test against measurement. So it makes Cu₂O unstable against CuO and Cu, though the real one is stable.", "Without a U, the gap in r²SCAN+rVV10 of a compound with moments on an open d shell can be several times too narrow.", "r²SCAN+rVV10 can choose the wrong magnetic order, or give one to a crystal that really has none."], "values": {"filled_shells": {"N 2p": {"electrons_per_atom": 4.3, "centre_eV": -6.08, "lower_mark_eV": -7.8, "upper_mark_eV": -2.8}, "H 1s": {"electrons_per_atom": 0.5, "centre_eV": -6.47, "lower_mark_eV": -8.4, "upper_mark_eV": -3.6}, "Cu 3d": {"electrons_per_atom": 9.3, "centre_eV": -2.02, "lower_mark_eV": -4.4, "upper_mark_eV": -0.8}, "C 2p": {"electrons_per_atom": 2.3, "centre_eV": -5.9, "lower_mark_eV": -8.3, "upper_mark_eV": -3.0}, "O 2p": {"electrons_per_atom": 4.7, "centre_eV": -3.91, "lower_mark_eV": -7.9, "upper_mark_eV": -1.3}}, "shares_within_0.3_eV_of_the_valence_band_top_percent": {"O 2p": 35, "Cu 3d": 34, "N 2p": 22, "C 2p": 2, "the rest": 6}, "shares_within_0.3_eV_of_the_conduction_band_bottom_percent": {"Cu 3d": 60, "O 2p": 18, "N 2p": 14, "C 2p": 1, "the rest": 7}, "shares_of_the_highest_filled_state_percent": {"O 2p": 33, "Cu 3d": 33, "N 2p": 25, "C 2p": 2, "the rest": 6}, "shares_of_the_lowest_empty_state_percent": {"Cu 3d": 61, "O 2p": 17, "N 2p": 13, "C 2p": 1, "the rest": 7}}, "structure": {"cell": {"a": 13.462, "b": 7.116, "c": 8.652, "beta": 124.09}, "sites": [["N", "8j", 0.1667, 0.2236, 0.1714], ["H", "8j", 0.0853, 0.3785, 0.6728], ["H", "8j", 0.109, 0.1207, 0.5517], ["H", "8j", 0.0884, 0.1721, 0.1467], ["H", "8j", 0.1813, 0.1582, 0.0809], ["H", "8j", 0.2311, 0.1774, 0.3026], ["Cu", "4i", 0.341, 0, 0.8554], ["C", "4i", 0.067, 0, 0.5719], ["C", "4i", 0.1002, 0, 0.7709], ["C", "4i", 0.4352, 0, 0.6519], ["C", "4i", 0.473, 0, 0.3962], ["O", "4i", 0.0208, 0, 0.8023], ["O", "4i", 0.2129, 0, 0.9034], ["O", "4i", 0.3256, 0, 0.5277], ["O", "4i", 0.478, 0, 0.8264]], "relaxed_in": "r²SCAN+rVV10", "starting_structure": "a measured one from the Crystallography Open Database"}, "ground_state": {"method": "r²SCAN+rVV10", "program": "our DFT code", "energy_above_hull_meV_per_atom": 97, "magnetic_order": "antiferromagnetic"}, "notes_on_the_results": {"notes": ["The remaining notes are on the crystal's structure and ground state.", "Its volume ends 6% smaller than in the measured structure from which it began. The calculation leaves out thermal and zero-point expansion."]}, "run_times": {"this_property": ["Our DFT code, r²SCAN+rVV10 single point with density of states (84 atoms, 36 k-points, 280-point k-mesh for the density of states, spin-polarised): 4.6 min on 16 vCPUs (AMD EPYC)."]}}